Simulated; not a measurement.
{"formula": "NaCaMnO4", "space_group": "Cmcm", "property": "refractive index and optical absorption", "method": {"name": "r²SCAN+U by independent particles, moved to HSE06's gap, without excitons, local fields, phonons or spin–orbit coupling", "program": "dft", "known_error": "We have no test on magnets, and in our tests on 54 other crystals with direct gaps over 1.2 eV, it missed the refractive index measured below the gap by 3% on average."}, "notes": ["In a magnet one shift for all transitions is crude, and those within an ion's own shell, which colour many such crystals, are missing.", "The onsets share the error of HSE06's gap. In our tests on 44 magnetic insulators of 3d metals, HSE06 missed the measured gap, mostly an edge of absorption, by 0.7 eV on average, and was usually too wide.", "Coordinates of k are in the reciprocal axes of the conventional cell.", "The remaining notes are on the crystal's structure and ground state.", "In our tests on oxides, the gap in r²SCAN with a U missed measured ones by 0.5 eV on average, and was about as often too wide as too narrow.", "r²SCAN+U can choose the wrong magnetic order, or give one to a crystal that really has none."], "structure": {"cell": {"a": 5.791, "b": 9.189, "c": 7.15}, "sites": [["Na", "4c", 0, 0.3206, 0.25], ["Ca", "4a", 0, 0, 0], ["Mn", "4c", 0, 0.6478, 0.25], ["O", "8f", 0, 0.2477, 0.5599], ["O", "8g", 0.2393, 0.5374, 0.25]], "relaxed_in": "r²SCAN+U (U = 1.7 eV on Mn)", "starting_structure": "a calculated one from the Open Quantum Materials Database"}, "values": {"refractive_index_at_long_wavelengths": 1.89, "electronic_permittivity": 3.59, "refractive_index_at_589_nm": 1.95, "refractive_index_at_589_nm_by_polarisation": {"along a": 1.91, "along b": 1.97, "along c": 1.98}, "birefringence_at_long_wavelengths": 0.064, "birefringence_at_589_nm": 0.075, "abbe_number": 19, "onset_of_direct_absorption_at_1_per_μm_eV": 3.75, "onset_above_band_gap_eV": 0.17, "onset_of_direct_absorption_at_10_per_μm_eV": 3.79, "direct_absorption_at_589_nm_per_μm": 0, "efficiency_of_an_ideal_solar_cell_0.5_μm_thick_by_direct_absorption_percent": 0.4}, "ground_state": {"method": "r²SCAN+U", "program": "dft", "energy_above_hull_meV_per_atom": 36, "magnetic_order": "antiferromagnetic"}, "notes_on_the_results": {"notes": ["Every transition is moved up by 1.42 eV, which makes the least direct gap 3.75 eV, as in HSE06. The band gap in HSE06 is 3.58 eV, and without phonons nothing is absorbed between the two.", "The transition across r²SCAN+U's least direct gap, at a point near k = (0.42, 0, 0), is weak: its Kane energy 2|p|²/m is 0.07 eV, as a mean over polarisations (0.00 along a, 0.00 along b and 0.22 along c). No transition at that point up to 3.0 eV higher has a mean Kane energy of 1 eV. But absorption is strong just above that gap, so the transition across the least direct gap doesn't describe the edge.", "The polarisations' onsets lie close together: their spread, from where one reaches 1 per μm to where all do, is 0.03 eV.", "Up to 11 eV, the mean ε₂, smoothed by 0.1 eV, has 5 peaks, of which the lowest in energy and the most prominent are 2.3 at 4.0 eV, 5.0 at 6.4 eV, 5.3 at 7.7 eV and 5.6 at 8.8 eV."]}, "run_times": {"this_property": ["HSE06 single point with band energies (14 atoms, 48 k-points, bands at 6 k-points, spin-polarised): 81 s on 16 vCPUs (AMD EPYC).", "r²SCAN+U single point with independent-particle optics (14 atoms, 192 k-points, 96-point k-mesh for the optics, 120 bands, k·p interpolation between the k-points, spin-polarised): 35 s on 16 vCPUs (AMD EPYC).", "r²SCAN+U single point with independent-particle optics (14 atoms, 192 k-points, 1 k-point for the optics, 41 empty bands, spin-polarised): 4.1 min on 4 vCPUs (Intel Xeon Platinum 8259CL).", "Together these used 47 vCPU-minutes."]}}